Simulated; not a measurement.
{"property": "adsorption energy", "adsorbate": "Hf(NMe2)4", "adsorbate_name": "tetrakis(dimethylamido)hafnium", "adsorbate_formula": "C8H24HfN4", "surface": "a free monolayer of WSe₂", "series": ["Adsorption of compounds of Hf on a free monolayer of WSe₂, changing the ligands", "Adsorption of the compounds M(NMe2)4 on a free monolayer of WSe₂, changing the central atom M", "Adsorption of Hf(NMe2)4 on layered materials, changing the material"], "definition": "The energy of the slab with one adsorbate, less those of the relaxed clean slab and the free adsorbate, so that a negative one means binding. It has no zero-point, thermal or spin–orbit term.", "method": "Plane-wave PAW DFT, with a dipole correction and Gaussian smearing of 0.01 eV, extrapolated to none. r²SCAN+rVV10 relaxed the slabs at a cutoff of 570 eV with a shifted 2×2 mesh. rev-vdW-DF2, RPBE-D3, HSE06-D3 and ωB97M-V are self-consistent single points on those structures, at 510 eV (570 for ωB97M-V). D3 is the dftd3 library's, with zero damping for RPBE and Becke–Johnson damping for HSE06. The free adsorbate is in a box, at Γ, relaxed from a conformer that the learned potential OrbMol chose. The DFT code's cutoffs are the middle of a smooth edge, and its single points have its search for lower electronic states. The slab's runs have no spin, and that with the adsorbate was tested for a magnetic state.", "slab": "The sheet has the bulk crystal's lattice, and one atom is held so that it can't drift. Its cell has 32 Se and 16 W, and one adsorbate on one side, which is 0.66 per nm².", "search": "The learned potential PET-MAD with D3 and another learned potential proposed poses from 240 starts and 48 further moves. DFT took a few steps in 10 trials, and went on to relax 4. The search was for the whole molecule, and didn't look for its reactions, whose products may lie much lower. Starts were put in contact, so a barrier may lie between the gas and a structure here.", "known_errors": "Against 9 measured energies of hydrocarbons, N₂ and CO on graphite or graphene, r²SCAN+rVV10 passed our check. It missed them by 0.01 eV on average (3% of their mean), and changes between like cases by 0.02 eV (7%). The other methods' errors in the energies were 6% in rev-vdW-DF2 and 6% in RPBE-D3. None of those adsorbates had Hf, so this case counts as unchecked. In 76 adsorptions of molecules on silicon and, less often, its oxide and nitride, mostly weak ones, the mean differences from our values corrected to CCSD(T) were 8% (0.05 eV) for r²SCAN+rVV10, 10% for rev-vdW-DF2, 12% for ωB97M-V, 15% for RPBE-D3 and 17% for HSE06-D3. In 70 random cases, two searches that were at least as thorough as this one differed by over 0.05 eV in five (by up to 1.2 eV, or about 50%), and in a sixth only one of them found a minimum with the molecule whole. So a lower structure is missed in a few per cent or more. In 25 cases, 1.3 to 2 times the area moved the energy by 0.02 eV on average (1%), and 0.19 at most. In 27 cases on nine crystalline faces, a slab half as thick again moved it by 0.01 eV on average (1%) and 0.08 at most, but on rutile TiO₂(110) the thickness moved it by up to 0.3 eV (12%).", "adsorption_energy_eV": {"r²SCAN+rVV10": -0.72, "rev-vdW-DF2": -0.64, "RPBE-D3": -0.89, "HSE06-D3": -1.15, "ωB97M-V": -0.87}, "agreement": "The 5 functionals agree on the sign. They span 0.51 eV, or 71% of r²SCAN+rVV10's value.", "log10_of_the_desorption_rate_per_s": {"about": "Only an estimate, which takes the binding energy for the barrier. Its prefactor of 1e16 per second is assumed, and could be off by two or three powers of ten. Each 0.1 eV of error in the energy is about another, and r²SCAN+rVV10 mostly binds too strongly, so the true rate is probably higher, and may lie outside the range. A reaction may come first.", "150 °C": {"r²SCAN+rVV10": 7, "range_over_the_functionals": [2, 8]}, "300 °C": {"r²SCAN+rVV10": 10, "range_over_the_functionals": [6, 10]}}, "in_r²SCAN+rVV10": {"geometry": {"about": "A bond here is a distance within 0.4 Å of the sum of two covalent radii, or 0.3 Å with H.", "binding": "No atom of it is within bonding distance of the surface, and it has no ordinary hydrogen bond.", "pair_that_comes_nearest_to_a_bond_ang": {"adsorbate H to surface Se": 2.84}, "height_of_its_lowest_C_over_the_outermost_Se_ang": 3.2, "largest_move_in_the_slab_but_for_H_ang": {"Se": 0.02}, "shortest_distance_to_its_periodic_images_ang": 5.89}, "parts_of_the_energy_eV": {"straining_the_slab": 0.0, "straining_the_adsorbate": 0.11, "between_its_periodic_images_without_the_slab": -0.01, "joining_the_two_in_those_shapes": -0.82}, "rVV10's_term_within_the_whole_eV": -0.64, "bader_charges_e": {"net_on_the_adsorbate's_atoms": 0.01}, "dipole_of_the_free_adsorbate_debye": 0.01, "shift_of_the_vacuum_level_on_adsorption_eV": -0.15, "structure": {"about": "In Å, from the slab's nearest atom, with z along the outward normal.", "cell_ang": [[13.2, 0.0, 0.0], [-6.6, 11.431, 0.0], [0.0, 0.0, 27.0]], "adsorbate": ["Hf -0.02 -2.30 4.21", "C 1.32 -4.89 3.81", "N 1.52 -3.47 3.59", "C 2.88 -3.18 3.21", "H 1.44 -5.47 2.88", "H 2.03 -5.30 4.54", "H 0.31 -5.09 4.19", "H 3.19 -3.76 2.33", "H 3.59 -3.42 4.02", "H 3.00 -2.12 2.95", "C -2.96 -2.54 4.75", "N -1.88 -3.10 3.96", "C -2.31 -4.26 3.22", "H -3.37 -3.27 5.46", "H -2.62 -1.67 5.33", "H -3.79 -2.20 4.11", "H -1.50 -4.66 2.61", "H -3.14 -4.01 2.54", "H -2.67 -5.06 3.89", "C 0.96 -3.01 7.07", "N 0.28 -2.05 6.22", "C -0.22 -0.93 6.98", "H 1.33 -3.85 6.48", "H 0.29 -3.41 7.85", "H 1.82 -2.56 7.58", "H -0.69 -0.20 6.33", "H -0.96 -1.24 7.74", "H 0.59 -0.42 7.53", "C 1.12 0.41 3.63", "N -0.09 -0.38 3.56", "C -1.26 0.44 3.32", "H 1.04 1.21 4.39", "H 1.98 -0.21 3.90", "H 1.35 0.89 2.67", "H -2.15 -0.17 3.22", "H -1.42 1.18 4.12", "H -1.16 1.02 2.38"], "nearest_atoms_of_the_slab": ["Se 0.00 0.00 0.00", "Se 1.64 -2.85 0.00", "Se 3.29 -5.71 0.01", "Se -1.65 2.86 0.01", "Se 4.95 -2.85 0.01", "Se -3.30 -5.71 0.01", "Se -1.65 -2.84 0.01", "Se 0.00 -5.71 0.01", "Se -4.95 -2.85 0.01", "Se 1.65 2.86 0.01", "Se -3.30 0.01 0.01", "Se 3.29 0.00 0.01"]}}, "orbital_levels_from_the_vacuum_eV": {"about": "A thin slab's edges differ from a thick crystal's, and may be those of either face. An empty level within 1.2 eV of the vacuum is left out.", "r²SCAN+rVV10": {"clean_slab_over_the_whole_zone": {"highest_filled": -5.35, "lowest_empty": -3.65}, "free_adsorbate": {"highest_filled": -4.74}, "clean_slab_on_the_mesh": {"highest_filled": -5.4, "lowest_empty": -3.58}, "with_the_adsorbate_on_the_mesh": {"highest_filled": -4.59, "lowest_empty": -3.43, "shares_of_those_on_the_adsorbate": [0.99, 0.0]}}, "HSE06": {"clean_slab_over_the_whole_zone": {"highest_filled": -5.48, "lowest_empty": -3.44}, "free_adsorbate": {"highest_filled": -5.38}, "clean_slab_on_the_mesh": {"highest_filled": -5.54, "lowest_empty": -3.36}, "with_the_adsorbate_on_the_mesh": {"highest_filled": -5.19, "lowest_empty": -3.27, "shares_of_those_on_the_adsorbate": [0.99, 0.0]}}}, "runs_below": "They are those on the slab with its adsorbate, and any that ran out of memory. The references' had like inputs, and are left out with their warnings. The first steps were stopped after six on purpose, which the DFT code can call a failure.", "run_times": ["run in the DFT code that needed more memory: 73 s on 8 vCPUs (AMD EPYC).", "relaxations with a learned potential, and not DFT (85 atoms): 21 s on one shared H100.", "search for poses with the learned potential PET-MAD-S 1.6.0 and D3 (85 atoms): 1,225 s on 16 vCPUs (AMD EPYC).", "r²SCAN+rVV10 first steps from several poses in the DFT code, 3 runs (85 atoms): 380 to 1,292 s each on 8 vCPUs (AMD EPYC).", "r²SCAN+rVV10 relaxation, 4 runs (85 atoms): 112 to 649 s each on 8 vCPUs (AMD EPYC).", "r²SCAN+rVV10 single point, 2 runs (85 atoms): 709 to 801 s each on 16 vCPUs (AMD EPYC).", "rev-vdW-DF2 and RPBE single points (85 atoms): 139 s on 8 vCPUs (AMD EPYC).", "HSE06 single point (85 atoms): 27 s on one H100.", "ωB97M-V single point (85 atoms): 83 s on one H200."]}